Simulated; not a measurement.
{"formula": "MoSe2", "space_group": "P-6m2", "property": "Raman spectrum", "method": {"name": "harmonic modes at Γ, from force constants by displacements in r²SCAN+rVV10, and Born charges and Raman tensors by perturbation theory in r²SCAN, with Placzek's formula for a powder's areas at 532 nm and 300 K, off resonance", "program": "The DFT code, with our own scripts for the modes, their symmetries and their areas", "known_error": "In our tests on 40 insulators, half of 110 measured Raman lines were met within 1.4%, and nine in ten within 7%; the line of largest area was the one that is measured strongest in 8 of 10 crystals (whose spectra we took from memory), and no efficiency was set against a measured one."}, "notes": ["Strongest means of largest area. Widths aren't calculated, and a narrow line may stand taller.", "Only a few kinds of bond are examined in naming a mode's motion, so it may also stretch others.", "Polar modes are given at their transverse frequencies, with only the Raman area that is scattered within about 15 cm⁻¹ of those. Their longitudinal and oblique waves scatter at other frequencies, and are left out of the lines, the total and the shares.", "Stability away from Γ wasn't calculated."], "caution": "Some of these results are doubtful; see the notes after them.", "structure": {"cell": {"a": 3.304, "c": 20.25}, "sites": [["Mo", "1a", 0, 0, 0], ["Mo", "2h", "1/3", "2/3", 0.3233], ["Se", "2g", 0, 0, 0.2414], ["Se", "2g", 0, 0, 0.4051], ["Se", "2h", "1/3", "2/3", 0.0819]], "relaxed_in": "r²SCAN+rVV10", "starting_structure": "a calculated one from the Alexandria database"}, "values": {"lines_allowed_by_symmetry": 12, "strongest_line_cm-1": 247, "strongest_line_percent_of_area": 72, "strongest_line_efficiency_1e-9_per_cm_per_sr": 2700, "total_efficiency_1e-9_per_cm_per_sr": 3700, "lines": [{"frequency_cm-1": 4, "symmetry": "E″", "area_percent_of_strongest": null, "kinetic_energy_and_motion": "Se 62%, Mo 38%"}, {"frequency_cm-1": 22, "symmetry": "E′", "area_percent_of_strongest": null, "kinetic_energy_and_motion": "Se 62%, Mo 38%"}, {"frequency_cm-1": 33, "symmetry": "A1′", "area_percent_of_strongest": null, "kinetic_energy_and_motion": "Se 62%, Mo 38%"}, {"frequency_cm-1": 168, "symmetry": "E″", "area_percent_of_strongest": "<1", "kinetic_energy_and_motion": "Se 100%"}, {"frequency_cm-1": 169, "symmetry": "E′", "area_percent_of_strongest": "<1", "kinetic_energy_and_motion": "Se 100%"}, {"frequency_cm-1": 169, "symmetry": "E″", "area_percent_of_strongest": "<1", "kinetic_energy_and_motion": "Se 100%"}, {"frequency_cm-1": 244, "symmetry": "A1′", "area_percent_of_strongest": 1, "kinetic_energy_and_motion": "Se 100%"}, {"frequency_cm-1": 247, "symmetry": "A1′", "area_percent_of_strongest": 100, "kinetic_energy_and_motion": "Se 100%"}, {"frequency_cm-1": 287, "symmetry": "E′", "area_percent_of_strongest": 23, "kinetic_energy_and_motion": "Mo 62%, Se 38%; stretches Mo–Se"}, {"frequency_cm-1": 287, "symmetry": "E″", "area_percent_of_strongest": "<1", "kinetic_energy_and_motion": "Mo 62%, Se 38%; stretches Mo–Se"}, {"frequency_cm-1": 287, "symmetry": "E′", "area_percent_of_strongest": 13, "kinetic_energy_and_motion": "Mo 62%, Se 38%; stretches Mo–Se"}, {"frequency_cm-1": 355, "symmetry": "A1′", "area_percent_of_strongest": "<1", "kinetic_energy_and_motion": "Mo 62%, Se 38%; stretches Mo–Se"}], "optical_modes_by_where_symmetry_allows_them": {"Raman": "4A1′ + 4E″", "infrared": "4A2″", "Raman and infrared": "4E′"}, "mean_electronic_permittivity": 12.28}, "measured": ["Measured on MoSe2 (2H, P63/mmc): electronic permittivity 17.1 (in the basal plane, infrared reflectivity)."], "ground_state": {"method": "r²SCAN+rVV10", "program": "dft", "energy_above_hull_meV_per_atom": 8, "magnetic_order": "none"}, "notes_on_the_results": {"notes": ["Its lines under 50 cm⁻¹ aren't counted among the strongest, in the shares or in the efficiencies. They lie close to the laser's own line, and their areas go nearly as the inverse square of an unsure frequency. As calculated, and in percent of the strongest line above 50 cm⁻¹, those areas are 88 at 4, 12 at 22 and 7 at 33 cm⁻¹.", "In the vibration at 247 cm⁻¹, with the largest move of an atom taken as 0.1 Å, the first-order changes of length include +0.05 to +0.07 Å for Mo–Se (2.53 Å long).", "For the three strongest lines above 50 cm⁻¹, the sites with at least 15% of the kinetic energy are: Se3 (44%), Se1 (28%) and Se2 (28%) in the A1′ line at 247 cm⁻¹; Mo1 (61%) and Se3 (37%) in the E′ line at 287 cm⁻¹; Mo2 (61%), Se2 (19%) and Se1 (18%) in the E′ line at 287 cm⁻¹. An element's sites are numbered in the structure's order.", "With a least direct gap of only 1.51 eV in r²SCAN+rVV10, the Raman strengths are rough, and in our test a gap of 1.2 eV gave ZnO the wrong strongest line. They grow fast as a gap narrows, so any error in the gap shows in them, and a laser of 2.33 eV that is near the real gap, or above it, gives other strengths, by resonance.", "The lowest frequency is too near zero to tell whether the crystal would distort, since for such a vibration a real one under 20 cm⁻¹ can't be told from an imaginary one.", "The remaining notes are on the crystal's structure and ground state.", "In a separate calculation of its elastic constants at 0 K, a strain lowered the structure's energy, so it came out mechanically unstable. These values are for it undistorted.", "The crystal lies 8 meV per atom above another structure of this formula, one from the Materials Project in space group R3m.", "At its size, the gap in r²SCAN+rVV10 is typically 20 to 40% too narrow, by our tests, and can be under half the real one."]}, "run_times": {"this_property": ["r²SCAN+rVV10 finite-difference Γ-point phonons with their ground state (9 atoms, 128 k-points): 63 s on 16 vCPUs (AMD EPYC).", "r²SCAN DFPT permittivity and Born charges with their ground state (9 atoms, 128 k-points, further k-points of its own for the field's response): 21 s on 16 vCPUs (AMD EPYC).", "r²SCAN DFPT Raman tensors and χ⁽²⁾ with their ground state (9 atoms, 98 k-points, 200-point k-mesh for the density and further k-points of its own for the field's response): 2.5 min on 16 vCPUs (AMD EPYC).", "Together these used 62 vCPU-minutes."]}}